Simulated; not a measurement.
{"formula": "TlBa2YCu2O7", "space_group": "P4/mmm", "property": "orbital make-up of the electronic states", "method": {"name": "r²SCAN+U (U = 3 eV on Cu), with Löwdin's projections of the states", "program": "our DFT code", "known_error": "In our tests on eleven compounds of Cr to Ni, VASP's U, which acts on other orbitals than our DFT code's, gave the d states 1 to 9 points more of the valence edge, in one made the lowest empty state another band's, and moved the d states' centre up by up to 0.4 eV and the anion's p down by up to 0.6 in the five where those were compared, while another choice of orbitals often changes a share by 10 to 60% of itself."}, "notes": ["Our DFT code projects the states on free atoms' orbitals, made orthogonal by Löwdin's method, and our own script averages over energy, so counts and shares are approximate.", "A shell's centre is the mean energy of the middle 80% of its filled states, over all its element's atoms, and its marks are the means around their 10% and 90% points. Its count includes its share of the bonds, so a formally empty shell has one too.", "What a shell has below the lowest energy that is counted, as in the 2s bands of N, O and F, is left out, so its count can be short.", "Energies are from the valence-band top, and states are counted down to −12 eV, or −17 for Tl 6s and Ba 5p. A shell may have gaps between its marks, so its centre is a mean and needn't be a level. Weight in a distant band can pull a mark far out, and the centre too.", "The U lowers the filled states of the shell that it acts on and raises the empty ones, so these figures depend on its size.", "The shares of the highest filled and the lowest empty state are means over any states that are degenerate with them. Those within 0.3 eV can differ, since a flatter band nearby can outweigh that state.", "The rest of the states lies in shells that aren't named, such as most elements' outer s, or in no orbital, as between the atoms. Most metals' empty p shells aren't projected on, so their neighbours' counts and shares take in part of that weight.", "The empty d shell of Ba is projected on for the shares, and not for the counts.", "The d shells of Ba and Y are wide enough to take in part of the neighbours' states, so their weight in the filled states can be too high.", "These states are calculated without spin–orbit coupling, which would split Ba 5p and Tl 6p.", "The remaining notes are on the crystal's structure and ground state.", "In our tests on ten oxides and oxychlorides of divalent Cu, the gap in r²SCAN with a U missed measured ones by 0.4 eV on average, and was from 1.0 too narrow to 0.4 too wide.", "r²SCAN+U can choose the wrong magnetic order, or give one to a crystal that really has none.", "Where Cu is beyond divalent, the gap and the moments can be false: r²SCAN with a U gave both to LaCuO₃, whose films are paramagnetic metals (Wang et al., arXiv:2504.07369, 2025)."], "caution": "The crystal's structure or ground state is in some doubt; see the notes after the results.", "structure": {"cell": {"a": 3.851, "c": 12.558}, "sites": [["Tl", "1a", 0, 0, 0], ["Ba", "2h", 0.5, 0.5, 0.2073], ["Y", "1d", 0.5, 0.5, 0.5], ["Cu", "2g", 0, 0, 0.3718], ["O", "1c", 0.5, 0.5, 0], ["O", "2g", 0, 0, 0.1651], ["O", "4i", 0, 0.5, 0.3865]], "relaxed_in": "r²SCAN+U (U = 3 eV on Cu)", "starting_structure": "a calculated one from the Materials Project"}, "values": {"filled_shells": {"Tl 6s": {"electrons_per_atom": 1.0, "centre_eV": -5.13, "lower_mark_eV": -5.5, "upper_mark_eV": -3.7}, "Tl 6p": {"electrons_per_atom": 0.8, "centre_eV": -2.22, "lower_mark_eV": -5.6, "upper_mark_eV": -0.8}, "Ba 5p": {"electrons_per_atom": 5.9, "centre_eV": -10.71, "lower_mark_eV": -11.2, "upper_mark_eV": -9.3}, "Y 4d": {"electrons_per_atom": 1.2, "centre_eV": -3.29, "lower_mark_eV": -5.7, "upper_mark_eV": -1.5}, "Cu 3d": {"electrons_per_atom": 9.2, "centre_eV": -3.84, "lower_mark_eV": -5.6, "upper_mark_eV": -1.6}, "O 2p": {"electrons_per_atom": 5.1, "centre_eV": -2.17, "lower_mark_eV": -5.3, "upper_mark_eV": -0.5}}, "shares_within_0.3_eV_of_the_valence_band_top_percent": {"O 2p": 84, "Cu 3d": 8, "Ba 5d": 2, "Tl 6p": 1, "the rest": 6}, "shares_within_0.3_eV_of_the_conduction_band_bottom_percent": {"Cu 3d": 65, "O 2p": 19, "Y 4d": 1, "the rest": 14}, "shares_of_the_highest_filled_state_percent": {"O 2p": 73, "Cu 3d": 22, "Y 4d": 1, "the rest": 3}, "shares_of_the_lowest_empty_state_percent": {"Cu 3d": 67, "O 2p": 16, "Y 4d": 1, "the rest": 16}}, "ground_state": {"method": "r²SCAN+U", "program": "our DFT code", "energy_above_hull_meV_per_atom": 0, "magnetic_order": "antiferromagnetic"}, "notes_on_the_results": {"notes": ["The highest energy at which Ba 5p holds most of the states is −10.42 eV, with no empty range between that and the next filled states.", "The remaining notes are on the crystal's structure and ground state.", "The electrons with a U may settle in several states, and this is the lowest that a search found in this cell."]}, "run_times": {"this_property": ["Our DFT code, r²SCAN+U single point with density of states, 2 runs (26 atoms, 75 k-points, 500-point k-mesh for the density of states, spin-polarised): 45 to 46 s each on 16 vCPUs (AMD EPYC).", "Of these, the runs added for the analysis of the shells (methods run: r²SCAN+U) used 12 vCPU-minutes.", "Of these, the runs added for the analysis of the band edges (methods run: r²SCAN+U) used 12 vCPU-minutes.", "A calculation may also rest on runs that weren't added for it."]}}